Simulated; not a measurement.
{"series": "Core levels of the products of the adsorption of the methylsilanes on bare Ru(0001)", "what_changes": "the number of methyl groups", "about": "These values are gathered from the members' own records, and the series may have further members that aren't given here. A pair of members is compared in the methods that have both. The methods disagree on it if two put it in opposite orders, each by more than any stated margin, and it's otherwise too close to tell if one is within that margin. Signs are counted likewise. A percentage is null where the mean size is within the margin. Agreement between methods doesn't show that they're right.", "quantities": [{"quantity": "Si 2p3/2 binding energy from the Fermi level, in eV", "methods_and_checks": ["Plane-wave PAW DFT in VASP 6.6.1, as the difference of total energies with and without a core hole, corrected on a surface for the hole's periodic images. Each functional takes the same structure, which r²SCAN+rVV10 in our DFT code relaxed, mostly from a learned potential's proposal. Each element's binding energies are tied to one measured line, so the functionals' agreement on their size shows little, and it's their changes between members that test them. The runs have a frozen core, and on our test molecules r²SCAN's 2p shifts of Al, Si, P and S were on average 6 to 7% larger than all-electron PySCF's, by up to 0.6 eV, and some metals' were off by as large a share or more. A small shift whose initial- and final-state parts nearly cancel can be off by a larger one. A member with unlike atoms of an element gives the sort that its note names. Unless the quantity names an element, that atom can be of another element from one member to the next, as the one that binds comes first. Outside metals each face has its own zero, its vacuum level, so a change of binding energy between faces includes that of their potentials, and spectra wouldn't show it as it stands. Members can differ in their site and coverage, and their own records have the known errors."], "members": [{"member": "SiH4", "note": "2p3/2 of Si in SiH, bonded to H, and to 3 Ru of the surface; its sort is unchecked against measurements", "r²SCAN": 99.18, "RPBE": 99.24, "PBEsol": 99.32}, {"member": "SiHMe3", "note": "2p3/2 of Si in C3H9Si, bonded to 3 C, and to 3 Ru of the surface; its sort is unchecked against measurements", "r²SCAN": 99.63, "RPBE": 99.67, "PBEsol": 99.7}], "agreement": {"margin": 0.1, "all methods": {"on_each_member's_sign": {"agree": 2, "disagree": 0}, "on_each_pair's_order": {"agree": 1, "disagree": 0}}, "RPBE against r²SCAN": {"on_each_member's_sign": {"agree": 2, "disagree": 0}, "on_each_pair's_order": {"agree": 1, "disagree": 0}, "mean_difference": 0.05, "mean_absolute_difference_as_percent_of_the_mean_size": 0.1, "mean_absolute_difference_in_changes_between_members_as_percent_of_their_mean_size": 4.4}, "PBEsol against r²SCAN": {"on_each_member's_sign": {"agree": 2, "disagree": 0}, "on_each_pair's_order": {"agree": 1, "disagree": 0}, "mean_difference": 0.105, "mean_absolute_difference_as_percent_of_the_mean_size": 0.1, "mean_absolute_difference_in_changes_between_members_as_percent_of_their_mean_size": 15.6}}}, {"quantity": "shift of the named atom's line from the free molecule's, in eV", "methods_and_checks": ["Plane-wave PAW DFT in VASP 6.6.1, as the difference of total energies with and without a core hole, corrected on a surface for the hole's periodic images. Each functional takes the same structure, which r²SCAN+rVV10 in our DFT code relaxed, mostly from a learned potential's proposal. Each element's binding energies are tied to one measured line, so the functionals' agreement on their size shows little, and it's their changes between members that test them. The runs have a frozen core, and on our test molecules r²SCAN's 2p shifts of Al, Si, P and S were on average 6 to 7% larger than all-electron PySCF's, by up to 0.6 eV, and some metals' were off by as large a share or more. A small shift whose initial- and final-state parts nearly cancel can be off by a larger one. A member with unlike atoms of an element gives the sort that its note names. Unless the quantity names an element, that atom can be of another element from one member to the next, as the one that binds comes first. Outside metals each face has its own zero, its vacuum level, so a change of binding energy between faces includes that of their potentials, and spectra wouldn't show it as it stands. Members can differ in their site and coverage, and their own records have the known errors."], "members": [{"member": "SiH4", "note": "2p3/2 of Si in SiH, bonded to H, and to 3 Ru of the surface; counted from free SiH4's Si bonded to 4 H; its sort is unchecked against measurements", "r²SCAN": -2.88, "RPBE": -2.99, "PBEsol": -2.61}, {"member": "SiHMe3", "note": "2p3/2 of Si in C3H9Si, bonded to 3 C, and to 3 Ru of the surface; counted from free SiHMe3's Si bonded to H and 3 C; its sort is unchecked against measurements", "r²SCAN": -1.29, "RPBE": -1.38, "PBEsol": -1.12}], "agreement": {"margin": 0.1, "all methods": {"on_each_member's_sign": {"agree": 2, "disagree": 0}, "on_each_pair's_order": {"agree": 1, "disagree": 0}}, "RPBE against r²SCAN": {"on_each_member's_sign": {"agree": 2, "disagree": 0}, "on_each_pair's_order": {"agree": 1, "disagree": 0}, "mean_difference": -0.1, "mean_absolute_difference_as_percent_of_the_mean_size": 4.8, "mean_absolute_difference_in_changes_between_members_as_percent_of_their_mean_size": 1.3}, "PBEsol against r²SCAN": {"on_each_member's_sign": {"agree": 2, "disagree": 0}, "on_each_pair's_order": {"agree": 1, "disagree": 0}, "mean_difference": 0.22, "mean_absolute_difference_as_percent_of_the_mean_size": 10.6, "mean_absolute_difference_in_changes_between_members_as_percent_of_their_mean_size": 6.3}}}, {"quantity": "shift from the substrate's own line, of a surface atom that the species has changed, in eV", "methods_and_checks": ["Plane-wave PAW DFT in VASP 6.6.1, as the difference of total energies with and without a core hole, corrected on a surface for the hole's periodic images. Each functional takes the same structure, which r²SCAN+rVV10 in our DFT code relaxed, mostly from a learned potential's proposal. Each element's binding energies are tied to one measured line, so the functionals' agreement on their size shows little, and it's their changes between members that test them. The runs have a frozen core, and on our test molecules r²SCAN's 2p shifts of Al, Si, P and S were on average 6 to 7% larger than all-electron PySCF's, by up to 0.6 eV, and some metals' were off by as large a share or more. A small shift whose initial- and final-state parts nearly cancel can be off by a larger one. A member with unlike atoms of an element gives the sort that its note names. Unless the quantity names an element, that atom can be of another element from one member to the next, as the one that binds comes first. Outside metals each face has its own zero, its vacuum level, so a change of binding energy between faces includes that of their potentials, and spectra wouldn't show it as it stands. Members can differ in their site and coverage, and their own records have the known errors."], "members": [{"member": "SiH4", "note": "3d5/2 of surface Ru bonded to H and 9 Ru, and to Si of the species; its sort is unchecked against measurements", "r²SCAN": -0.36, "RPBE": -0.35, "PBEsol": -0.36}, {"member": "SiHMe3", "note": "3d5/2 of surface Ru bonded to H and 9 Ru, and to Si of the species; its sort is unchecked against measurements", "r²SCAN": -0.4, "RPBE": -0.38, "PBEsol": -0.39}], "agreement": {"margin": 0.1, "all methods": {"on_each_member's_sign": {"agree": 2, "disagree": 0}, "on_each_pair's_order": {"agree": 0, "disagree": 0, "too_close_to_tell": 1}}, "RPBE against r²SCAN": {"on_each_member's_sign": {"agree": 2, "disagree": 0}, "on_each_pair's_order": {"agree": 0, "disagree": 0, "too_close_to_tell": 1}, "mean_difference": 0.015, "mean_absolute_difference_as_percent_of_the_mean_size": 3.9, "mean_absolute_difference_in_changes_between_members_as_percent_of_their_mean_size": null}, "PBEsol against r²SCAN": {"on_each_member's_sign": {"agree": 2, "disagree": 0}, "on_each_pair's_order": {"agree": 0, "disagree": 0, "too_close_to_tell": 1}, "mean_difference": 0.005, "mean_absolute_difference_as_percent_of_the_mean_size": 1.3, "mean_absolute_difference_in_changes_between_members_as_percent_of_their_mean_size": null}}}]}